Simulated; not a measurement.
{"formula": "BaLaBiFeO6", "space_group": "Cm", "property": "relaxed structure and formation energy", "method": {"name": "r²SCAN+U (U = 2.5 eV on Fe)", "program": "dft", "known_error": "On oxides and halides with a U in our tests, it missed measured formation enthalpies by 0.03 eV per atom and volumes by 1% on average. Its competing phases and elements may have used any of our builds. Put on one zero, their energies agreed within 0.13 meV per atom in nine of ten, but about one magnetic run in fifty ended in another state."}, "notes": ["A learned potential took the relaxation's first steps, and DFT finished it. No distortion of lower symmetry was looked for, except any that an order of spins or orbitals brings, so the crystal may be unstable against one.", "The values with spin–orbit coupling rest on a further run, with no atom moved and the spins started along c. All the others leave it out. In our tests on four compounds of Pb, formation energies lay 0.12 eV per atom below measured enthalpies on average without the coupling, and 0.03 below with it.", "The hull is built from a list of measured and predicted phases of these elements, in the same method. Most of those were relaxed by a learned potential and then loosely by DFT, which in a few left the potential's cell as it was.", "The energies of the metals with a U, and of O₂, F₂ and Cl₂, each have a shift that is fitted to measured formation enthalpies.", "The states at the Fermi level are averaged over about 0.1 eV.", "A label such as O1 counts that element's sites, in the structure's order.", "Our list of phases has no other structure of this formula, so none was compared.", "r²SCAN+U can choose the wrong magnetic order, or give one to a crystal that really has none."], "caution": "Some of these results are doubtful; see the notes after them.", "structure": {"cell": {"a": 10.085, "b": 5.878, "c": 5.896, "beta": 125.05}, "sites": [["Ba", "2a", 0, 0, 0], ["La", "2a", 0.4973, 0, 0.4739], ["Bi", "2a", 0.2489, 0, 0.7447], ["Fe", "2a", 0.7505, 0, 0.2467], ["O", "2a", 0.5131, 0, 0.9021], ["O", "2a", 0.9877, 0, 0.546], ["O", "4b", 0.2006, 0.277, 0.4535], ["O", "4b", 0.2966, 0.2431, 0.0758]], "relaxed_in": "r²SCAN+U (U = 2.5 eV on Fe)", "before_relaxation": {"source": "a calculated one from the Alexandria database", "space_group": "Cm", "cell": {"a": 10.189, "b": 5.947, "c": 5.948, "beta": 124.92}, "sites": [["Ba", "2a", 0, 0, 0], ["La", "2a", 0.4972, 0, 0.4695], ["Bi", "2a", 0.2486, 0, 0.743], ["Fe", "2a", 0.7507, 0, 0.2456], ["O", "2a", 0.5131, 0, 0.8948], ["O", "2a", 0.9869, 0, 0.5462], ["O", "4b", 0.1972, 0.2792, 0.4497], ["O", "4b", 0.2993, 0.2419, 0.079]]}}, "values": {"formation_energy_eV_per_atom": -2.366, "energy_above_hull_meV_per_atom": 99, "band_gap_eV": 0.0, "states_at_fermi_level_per_eV_per_atom": 0.08, "unenhanced_sommerfeld_coefficient_mJ_per_K2_per_mol_of_atoms": 0.18, "density_g_per_cm3": 7.39, "volume_Å3_per_atom": 14.31, "magnetic_order": "ferromagnetic", "kind_of_order_is_decided_in_this_method": true, "net_moment_μB_per_formula_unit": 4.13, "formation_energy_with_spin_orbit_eV_per_atom": -2.319, "band_gap_with_spin_orbit_eV": 0.0, "states_at_fermi_level_with_spin_orbit_per_eV_per_atom": 0.08, "dimensions_of_bonding": 3, "is_polar": true, "nearest_neighbours_Å": {"Fe–O": 2.0, "Bi–O": 2.18, "La–O": 2.44, "Ba–O": 2.61}, "neighbours": {"Ba": "11 O at 2.61 to 3.17 Å [1 more O at 3.29 Å]", "La": "7 O (1 at 2.44, 4 at 2.49 and 2 at 2.98 Å) [4 more O at 3.35 to 3.42 Å]", "Bi": "6 O at 2.18 to 2.26 Å [BiO₆ octahedron, angles 79 to 95°]", "Fe": "6 O at 2.00 to 2.07 Å [FeO₆ octahedron, angles 80 to 97°]", "O1 and O4": "1 Fe at 2.01 to 2.07 Å, 1 Bi at 2.24 to 2.26 Å, 1 La at 2.44 to 2.49 Å and 2 Ba at 2.78 to 3.11 Å", "O2": "1 Fe at 2.00 Å, 1 Bi at 2.18 Å (Fe–O–Bi 160°), 1 Ba at 2.61 Å and 2 La at 2.98 Å", "O3": "1 Fe at 2.04 Å, 1 Bi at 2.21 Å (Fe–O–Bi 157°), 1 La at 2.49 Å and 2 Ba at 2.77 and 3.17 Å"}, "shortest_distances_of_other_pairs_Å": {"La–Fe": 3.5, "La–Bi": 3.52, "Ba–Fe": 3.56, "Ba–Bi": 3.59}, "lowest_mixture_of_other_formulas": [{"formula": "BaBiO3", "space_group": "C2/m", "share_of_atoms": 0.5, "formation_energy_eV_per_atom": -2.083, "structure_is_from": "the Materials Project"}, {"formula": "LaFeO3", "space_group": "Pnma", "share_of_atoms": 0.5, "formation_energy_eV_per_atom": -2.848, "structure_is_from": "the Materials Project"}], "energy_above_that_mixture_meV_per_atom": 99}, "notes_on_the_results": {"notes": ["Through its 11 O, Ba shares faces with 3 Bi and 3 Fe, edges with 6 La, 1 Bi and 1 Fe, and corners with 10 Ba. Through its 7 O, La shares edges with 6 Ba, 3 Bi and 3 Fe, and corners with 2 La, 1 Bi and 1 Fe. Through its 6 O, Bi shares faces with 3 Ba, edges with 1 Ba and 3 La, and corners with 1 La and 6 Fe. Through its 6 O, Fe shares faces with 3 Ba, edges with 1 Ba and 3 La, and corners with 1 La and 6 Bi.", "The formation energy is relative to bcc Ba, double hcp La, rhombohedral Bi, Fe's fitted energy and O₂'s fitted energy.", "Occupations of the d shells' natural orbitals, out of 1 for each spin, with U = 2.5 eV on Fe: Fe, majority 1.00 × 3, 0.97 × 2 and minority 0.29 × 2, 0.10 × 2, 0.09.", "The electrons with a U may settle in several states, and this is the lowest that a search found in this cell.", "Its electrons could fill whole bands, but these overlap the next by at least 0.78 eV.", "The crystal comes out as a metal with its U, which suits insulators: a U favours moments, and an order of charges or orbitals that would open a gap can be missed."]}, "run_times": {"relaxation_and_ground_state": ["The learned potential PET-OMat, first guess at the structure, which DFT may not use (10 atoms): 14 s on 4 vCPUs (AMD EPYC).", "r²SCAN+U single point, 9 runs (10 atoms): from 14 s (48 k-points, spin-polarised, light settings) to 31 s (192 k-points, spin-polarised, light settings) on 4 vCPUs (AMD EPYC), summing to 3.2 min.", "r²SCAN+U single point, 10 runs (spin-polarised): from 12 s (20 atoms, 64 k-points, light settings) to 2.6 min (40 atoms, 84 k-points) on 16 vCPUs (AMD EPYC), summing to 7.2 min.", "r²SCAN+U search for the lowest filling of the orbitals, 2 runs (10 atoms, 16 k-points, spin-polarised, light settings): 12 to 13 s each on 4 vCPUs (AMD EPYC).", "r²SCAN+U search for the lowest filling of the orbitals (40 atoms, 9 k-points, spin-polarised, light settings): 66 s on 16 vCPUs (AMD EPYC).", "r²SCAN+U relaxation, 3 runs (spin-polarised): from 36 s (10 atoms, 300 k-points, 6 steps) to 6.7 min (40 atoms, 84 k-points, 14 steps) on 16 vCPUs (AMD EPYC), summing to 8.0 min.", "r²SCAN+U single point, 4 runs (40 atoms, spin-polarised): from 26 s (16 k-points) to 2.5 min (128 k-points) on 16 vCPUs (AMD EPYC), summing to 5.5 min.", "r²SCAN+U relaxation (40 atoms, 40 k-points, spin-polarised, 8 steps): 2.3 min on 16 vCPUs (AMD EPYC).", "r²SCAN+U single point with band energies, 3 runs (10 atoms, 576 k-points, spin-polarised): from 25 s (bands at 15 k-points) to 83 s (bands at 400 k-points) on 16 vCPUs (AMD EPYC), summing to 2.2 min.", "r²SCAN+U single point with density of states (10 atoms, 5×5×5 k-mesh, 10×10×10 k-mesh for the density of states, spin-polarised): 33 s on 16 vCPUs (AMD EPYC).", "r²SCAN+U+SOC single point with density of states (10 atoms, 5×5×5 k-mesh, 10×10×10 k-mesh for the density of states): 3.5 min on 16 vCPUs (AMD EPYC).", "Together these used 8.3 vCPU-hours."]}}